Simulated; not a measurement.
{"reaction": "In(OEt) → In + OEt", "what": "Loss of OEt from ethoxoindium as a radical, in the gas", "ligands": {"OEt": "ethoxo"}, "about": "Each species is calculated as one uncharged molecule in vacuum, in its lowest form found, whatever its form in a real solid, liquid or vapour. Molecules are chosen to fill series, and some have never been made.", "series": ["Loss of OEt from M(OEt) as a radical, in the gas", "Loss of X from InX as a radical, in the gas"], "method": {"program": "The DFT code, in Gaussian basis sets, with all electrons and scalar relativity (X2C).", "structures": "Shapes, conformers and spins were searched with the learned potential OrbMol-v2. The lowest few of each spin were then relaxed in PBE0-D3(BJ), which also gave the harmonic vibrations. That used x2c-TZVPPall on C and H, and the energies' basis on other atoms.", "energies": "Single points on those structures, each with a search for lower electronic states, in x2c-TZVPPall (quadruple zeta from K on) with added diffuse functions, and with no counterpoise correction. Open shells are unrestricted, and so is a singlet where that lowers it. Each species has the spin that is lowest in ωB97M-V, which is the main method. ωB97M(2) is a double hybrid.", "CCSD(T)": "On restricted Hartree–Fock orbitals, in x2c-TZVPPall, plus MP2's change on going to x2c-QZVPPall with added diffuse functions. Hf to Hg instead have cc-pwCVTZ-PP and cc-pwCVQZ-PP, with core potentials. The valence is correlated, with any shells just under it, and the rest is frozen. It isn't extrapolated to a complete basis.", "thermal_terms": "An ideal gas at 1 bar, of rigid rotors with PBE0-D3(BJ)'s unscaled harmonic vibrations. The entropy of modes under about 100 cm⁻¹ is damped by Grimme's formula. Only one conformer counts, so entropies and free energies of floppy molecules are rough. All the methods share these terms, and the spin–orbit shift.", "charges_and_bond_orders": "Intrinsic charges and spin populations come from the DFT code's own form of intrinsic atomic orbitals, and bond orders are Wiberg–Mayer indices in similar orbitals.", "spin_orbit_coupling": "Only degenerate radicals' first-order lowering is counted, from their PBE0 orbitals, or for a free atom from the DFT code's built-in PBE atom."}, "check_against_measurements": "This reaction counts as unchecked, as the check had too few cases like it. On 36 measured main-group bond enthalpies (nearly all to H, halogens or alkyls, and none of them to Ga or In), ωB97M-V is off by a mean of 10 kJ/mol (3.1%), and passes the marks that were set beforehand.", "check_of_the_search": "Of 139 random reactions that were searched again, with 2.5 times the effort and other random starts, 0 of 263 species and 2 of 32 saddles came out over 4 kJ/mol lower. The largest fall in a barrier was 41 kJ/mol (13%). The reaction enthalpies moved by a mean of 0.1 kJ/mol (0.04%). That leaves out 1 whose repeat hadn't ended.", "doubts": ["In has a degenerate ground state, whose spin–orbit lowering (about 19 kJ/mol to first order) is treated only roughly, and may be missed in part or wholly. Every method shares that error."], "products_less_reactants": {"enthalpy_at_298_K_kJ_per_mol": {"ωB97M-V": 325.9, "PBE0-D3(BJ)": 315.0, "r²SCAN-D4": 319.4, "ωB97M(2)": 337.3, "CCSD(T)": 337.3}, "agreement": "The 5 values agree on its sign. They span 22 kJ/mol, or 7% of ωB97M-V's.", "its_parts_kJ_per_mol": {"ωB97M-V electronic energy": 353.1, "spin–orbit shift": -18.9, "PBE0-D3(BJ) zero-point energy": -11.1, "heating to 298 K": 2.9}, "PBE0-D3(BJ)_entropy_at_298_K_J_per_mol_K": 124, "ωB97M-V_Gibbs_energy_at_1_bar_kJ_per_mol": {"298 K": 289, "500 K": 262, "700 K": 235}, "D3(BJ)_dispersion's_part_of_PBE0's_value_kJ_per_mol": 7.4}, "the_broken_bond_in_PBE0-D3(BJ)": {"ligand": "OEt", "distances_Å": {"In–O": 2.012}, "bond_order": 0.87, "relaxed_force_constant_N_per_m": 215, "ligand's_intrinsic_charge_e": -0.5, "ligand's_Bader_charge_e": -0.7, "electronic_energy_to_part_the_unrelaxed_fragments_kJ_per_mol": 346, "their_relaxation_afterwards_kJ_per_mol": {"the rest": 0, "the ligand": -5}}, "ceilings_on_the_rate": {"method": "A rough ceiling, as no path was searched: the equilibrium constant, times the rate at which the two products would rejoin if every collision of hard spheres 5 Å across did so, and at most kT/h. A barrier to rejoining, a change of spin or the need to line up makes the real rate lower, perhaps by powers of ten. It's the forward rate alone, in the high-pressure limit, so a small molecule at a reactor's pressure can be far slower, and a surface far faster. The rates aren't checked against measurements, and an error of 10 kJ/mol changes one 8-fold at 300 °C. The methods share their entropies, whose error can be tenfold too, and isn't in the spread.", "200 °C": {"log10_of_the_rate_per_s": {"ωB97M-V": -19.5, "PBE0-D3(BJ)": -18.3, "r²SCAN-D4": -18.8, "ωB97M(2)": -20.8, "CCSD(T)": -20.8}, "spread_across_methods_in_powers_of_ten": 2.5, "in_ωB97M-V": {"set_by": "the products' parting", "ΔH_kJ_per_mol": 327, "log10_of_the_prefactor_of_exp(−ΔH/RT)_per_s": 16.6}}, "300 °C": {"log10_of_the_rate_per_s": {"ωB97M-V": -13.2, "PBE0-D3(BJ)": -12.2, "r²SCAN-D4": -12.6, "ωB97M(2)": -14.2, "CCSD(T)": -14.2}, "spread_across_methods_in_powers_of_ten": 2.0, "in_ωB97M-V": {"set_by": "the products' parting", "ΔH_kJ_per_mol": 327, "log10_of_the_prefactor_of_exp(−ΔH/RT)_per_s": 16.6}}, "400 °C": {"log10_of_the_rate_per_s": {"ωB97M-V": -8.7, "PBE0-D3(BJ)": -7.9, "r²SCAN-D4": -8.2, "ωB97M(2)": -9.6, "CCSD(T)": -9.6}, "spread_across_methods_in_powers_of_ten": 1.7, "in_ωB97M-V": {"set_by": "the products' parting", "ΔH_kJ_per_mol": 327, "log10_of_the_prefactor_of_exp(−ΔH/RT)_per_s": 16.7}}}, "species": [{"species": "In(OEt)", "name": "ethoxoindium", "formula": "C2H5InO", "spin": "singlet", "spins_tried": ["singlet", "triplet"], "starts_relaxed": {"by the learned potential": 30, "by DFT, until clearly higher": 3}, "in_PBE0-D3(BJ)": {"bonds_to_the_centre": [{"ligand": "OEt", "count": 1, "distances_Å": {"In–O": 2.012}, "bond_order": 0.87, "relaxed_force_constant_N_per_m": 215, "ligand's_intrinsic_charge_e": -0.5}], "centre's_charge_e": {"intrinsic": 0.5, "Bader": 0.7}, "dipole_moment_D": 1.44, "highest_filled_level_eV": -6.66, "orbital_gap_eV": 5.33, "zero_point_energy_kJ_per_mol": 180.3, "entropy_at_298_K_J_per_mol_K": 329, "strongest_harmonic_infrared_bands_[cm⁻¹,km/mol]": [[426, 56], [1179, 304], [2972, 122], [2993, 42], [3108, 87]], "atoms_Å": "In 0.000 0.000 0.000; C 1.844 0.073 3.179; C 0.943 1.252 2.861; O 0.293 1.128 1.641; H 1.265 -0.853 3.216; H 2.340 0.201 4.144; H 2.617 -0.036 2.413; H 1.543 2.174 2.869; H 0.201 1.362 3.665"}}, {"species": "In", "name": "indium atom", "formula": "In", "spin": "doublet", "⟨S²⟩_in_ωB97M-V": 0.753, "spins_tried": ["doublet", "quartet"], "in_PBE0-D3(BJ)": {"centre's_intrinsic_spin_population": 1.0, "dipole_moment_D": 0.0, "highest_filled_level_eV": -3.6, "orbital_gap_eV": 1.68, "zero_point_energy_kJ_per_mol": 0.0, "entropy_at_298_K_J_per_mol_K": 174, "atoms_Å": "In 0.000 0.000 0.000"}}, {"species": "OEt", "name": "ethoxyl radical", "formula": "C2H5O", "smiles": "CC[O]", "spin": "doublet", "⟨S²⟩_in_ωB97M-V": 0.754}], "run_times": ["search over shapes, conformers and spins, with the learned potential OrbMol-v2, 2 runs (8 to 9 atoms): 22 to 27 s each on 4 vCPUs (AMD EPYC).", "PBE0-D3(BJ) relaxations and vibrations, in the DFT code, 3 runs (1 to 9 atoms): 20 to 210 s each on 4 vCPUs (AMD EPYC).", "single points in four functionals, with PBE0's charges and bond orders, in the DFT code, 3 runs (1 to 9 atoms): 30 to 100 s each on 4 vCPUs (AMD EPYC).", "PBE0 single points without and with spin–orbit coupling, in the DFT code, 3 runs (1 to 9 atoms): 9 to 19 s each on 4 vCPUs (AMD EPYC).", "CCSD(T) in a triple-zeta basis, and MP2 in a quadruple-zeta one, in the DFT code, 2 runs (8 to 9 atoms): 27 to 31 s each on 8 vCPUs (AMD EPYC).", "CCSD(T) in a triple-zeta basis, and MP2 in a quadruple-zeta one, in the DFT code (1 atoms): 14 s on 4 vCPUs (AMD EPYC).", "PBE0-D3(BJ) single points of the two unrelaxed fragments, in the DFT code (1 atoms): 13 s on 4 vCPUs (AMD EPYC)."]}